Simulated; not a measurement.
{"formula": "Cs2Th(AsO4)2", "space_group": "I4_1/amd", "property": "orbital make-up of the electronic states", "method": {"name": "r²SCAN, with Löwdin's projections of the states", "program": "our DFT code", "known_error": "In our tests on 61 crystals, our DFT code and VASP agreed within 0.05 eV on a centre and 1 point on a share nine times in ten, but another choice of orbitals often changes a share by 10 to 60% of itself, and typically moves a centre by 0.1 eV, or by 0.3 for an early metal's d and 0.7 for a metal's p."}, "notes": ["Our DFT code projects the states on free atoms' orbitals, made orthogonal by Löwdin's method, and our own script averages over energy, so counts and shares are approximate.", "A shell's centre is the mean energy of the middle 80% of its filled states, over all its element's atoms, and its marks are the means around their 10% and 90% points. Its count includes its share of the bonds, so a formally empty shell has one too.", "What a shell has below the lowest energy that is counted, as in the 2s bands of N, O and F, is left out, so its count can be short.", "Energies are from the valence-band top, and states are counted down to −12 eV, or −17 for Cs 5p and As 4s. A shell may have gaps between its marks, so its centre is a mean and needn't be a level. Weight in a distant band can pull a mark far out, and the centre too.", "The shares of the highest filled and the lowest empty state are means over any states that are degenerate with them. Those within 0.3 eV can differ, since a flatter band nearby can outweigh that state.", "In reality the 5f states of Th are much changed by spin–orbit coupling and by correlation, which are left out, so their figures are only a rough guide.", "The empty d shell of Cs isn't projected on, so the other atoms' shares take in part of that weight.", "The d shell of Th is wide enough to take in part of the neighbours' states, so its weight in the filled states can be too high.", "The f shell of Th is empty in the free atom, so its count is mixed in from other states, and its weight in the filled states depends much on the projection.", "These states are calculated without spin–orbit coupling, which would split Cs 5p, Th 5f and Th 6d.", "The remaining notes are on the crystal's structure and ground state.", "The gap in r²SCAN is typically 20 to 30% too narrow, by our tests."], "caution": "Some of these results are doubtful; see the notes after them.", "structure": {"origin_choice": 2, "cell": {"a": 7.367, "c": 18.557}, "sites": [["Cs", "8c", 0, 0, 0], ["Th", "4b", 0, 0.25, 0.375], ["As", "8e", 0, 0.25, 0.1995], ["O", "16h", 0, 0.0663, 0.605], ["O", "16h", 0, 0.0729, 0.2573]], "relaxed_in": "r²SCAN", "starting_structure": "a measured one from the Crystallography Open Database"}, "values": {"filled_shells": {"Cs 5p": {"electrons_per_atom": 6.0, "centre_eV": -6.29, "lower_mark_eV": -7.0, "upper_mark_eV": -5.4}, "Th 6d": {"electrons_per_atom": 1.3, "centre_eV": -2.81, "lower_mark_eV": -5.9, "upper_mark_eV": -1.1}, "Th 5f": {"electrons_per_atom": 0.6, "centre_eV": -1.75, "lower_mark_eV": -4.6, "upper_mark_eV": -0.4}, "As 4s": {"electrons_per_atom": 0.5, "centre_eV": -7.61, "lower_mark_eV": -9.8, "upper_mark_eV": -6.6}, "As 4p": {"electrons_per_atom": 1.2, "centre_eV": -4.03, "lower_mark_eV": -4.8, "upper_mark_eV": -3.0}, "O 2p": {"electrons_per_atom": 4.9, "centre_eV": -1.75, "lower_mark_eV": -4.9, "upper_mark_eV": -0.4}}, "shares_within_0.3_eV_of_the_valence_band_top_percent": {"O 2p": 96, "the rest": 3}, "shares_within_0.3_eV_of_the_conduction_band_bottom_percent": {"O 2p": 5, "As 4s": 1, "Th 5f": 1, "As 4p": 1, "the rest": 92}, "shares_of_the_highest_filled_state_percent": {"O 2p": 97, "the rest": 3}, "shares_of_the_lowest_empty_state_percent": {"O 2p": 4, "As 4s": 1, "the rest": 94}}, "ground_state": {"method": "r²SCAN", "program": "our DFT code", "energy_above_hull_meV_per_atom": 0, "magnetic_order": "none"}, "notes_on_the_results": {"notes": ["The highest energy at which Cs 5p holds most of the states is −5.45 eV, and the next band begins 0.60 eV above that.", "The rest of the states lies in shells that aren't named, such as most elements' outer s, or in no orbital, as between the atoms. At the conduction-band bottom it is so large that the named shells are a poor description. Most metals' empty p shells aren't projected on, so their neighbours' counts and shares take in part of that weight."]}, "run_times": {"this_property": ["Our DFT code, r²SCAN single point with density of states (26 atoms, 4×4×4 k-mesh, 8×8×8 k-mesh for the density of states): 41 s on 16 vCPUs (AMD EPYC)."]}}